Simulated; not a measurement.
{"formula": "GeSi", "space_group": "P2_1", "property": "band gap under pressure", "method": {"name": "r²SCAN, from cells of slightly less and more volume with the shape and atoms relaxed, at 0 K", "program": "dft", "known_error": "In our tests of r²SCAN on nine mostly stiff crystals without moments, the gap's dE/d ln V was on average 1.0 eV from the measured one and its dE/dP 7 meV per GPa, though a soft crystal's error per GPa can be many times that."}, "values": {"gap_slope_with_pressure_meV_per_GPa": -16.6, "gap_slope_with_log_volume_eV": 1.4, "least_direct_gap_slope_with_log_volume_eV": 1.41, "hydrostatic_bulk_modulus_GPa": 84.4}, "structure": {"cell": {"a": 11.099, "b": 5.55, "c": 11.099, "beta": 90}, "sites": [["Ge", "2a", 0.0009, 0, 0.3764], ["Ge", "2a", 0.123, 0.2595, 0.9978], ["Ge", "2a", 0.1269, 0.7593, 0.7498], ["Ge", "2a", 0.247, 0.0003, 0.1262], ["Ge", "2a", 0.249, 0.5078, 0.3783], ["Ge", "2a", 0.3731, 0.7491, 0.9979], ["Ge", "2a", 0.3768, 0.2493, 0.2538], ["Ge", "2a", 0.4971, 0.0082, 0.8716], ["Si", "2a", 0.0008, 0.5077, 0.1264], ["Si", "2a", 0.1231, 0.7494, 0.2501], ["Si", "2a", 0.1268, 0.2496, 0.5016], ["Si", "2a", 0.2507, 0.5009, 0.8715], ["Si", "2a", 0.2526, 0.008, 0.6234], ["Si", "2a", 0.373, 0.2592, 0.7459], ["Si", "2a", 0.3769, 0.759, 0.5017], ["Si", "2a", 0.4972, 0.5012, 0.6216]], "relaxed_in": "r²SCAN", "starting_structure": "a calculated one from the Alexandria database"}, "ground_state": {"method": "r²SCAN", "program": "dft", "energy_above_hull_meV_per_atom": 8, "band_gap_eV": 0.67, "magnetic_order": "none"}, "notes_on_the_results": {"notes": ["With 2% less and more volume (steps of 0.02 in ln V), and the shape and atoms relaxed, the pressure changes by +1.76 and −1.61 GPa, which is a bulk modulus of 84.4 GPa. Each 1% of volume changes a by 0.33%, b by 0.33% and c by 0.33%, and the angles too.", "The r²SCAN gap changes by −29 meV when squeezed and by +27 meV when stretched, so dE/d ln V is 1.40 eV and dE/dP is −16.6 meV per GPa.", "The least direct gap changes by −30 meV when squeezed and by +27 meV when stretched, so its dE/d ln V is 1.41 eV and its dE/dP is −16.7 meV per GPa.", "The remaining notes are on the crystal's structure and ground state.", "At its size, the gap in r²SCAN is typically 20 to 40% too narrow, by our tests, and can be under half the real one."]}, "run_times": {"this_property": ["r²SCAN relaxation in a fixed cell, 7 runs (32 atoms, 72 k-points): from 41 s (1 step) to 76 s (4 steps) on 16 vCPUs (AMD EPYC), summing to 6.8 min.", "r²SCAN single point with band energies, 3 runs (32 atoms, bands at 36 k-points): from 33 s to 41 s (both of those: 40 k-points) on 16 vCPUs (AMD EPYC), summing to 1.8 min.", "Together these used 2.3 vCPU-hours."]}}